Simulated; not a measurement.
{"formula": "C10H8Er2N4O14S", "space_group": "C2/c", "property": "effective masses", "method": {"name": "r²SCAN+rVV10 without spin–orbit coupling or phonons, as the bare bands' conductivity masses, averaged over each edge's carriers at 300 K", "program": "Our DFT code and BoltzTraP2 26.3.1"}, "notes": ["The layers lie in the bc plane.", "A carrier's mass is the harmonic mean over directions.", "The distance to the next band is the least at one k-point, among the states within 0.1 eV of the edge.", "Real 4f levels, which are left out, can lie within the gap, and then take the place of a band edge.", "Values are capped at 50 mₑ. A heavier mass is only rough, and the interpolation's noise can make it far too light.", "Coordinates of k are in the reciprocal axes of the conventional cell.", "The remaining notes are on the crystal's structure and ground state.", "Er is calculated as trivalent, with its 4f electrons held in the core, so their moment and levels are left out. Its PAW file is pslibrary's, regenerated with an added f projector that was set by agreement with VASP.", "The gap in r²SCAN+rVV10 is usually too narrow, but the 4f levels that are left out, above all Pr's and Tb's, can really lie inside a wide gap, and make the real one narrower still."], "caution": "Some of these results are doubtful; see the notes after them.", "structure": {"cell": {"a": 20.683, "b": 6.544, "c": 12.877, "beta": 107.04}, "sites": [["Er", "8f", 0.1476, 0.0783, 0.2892], ["C", "8f", 0.0836, 0.4825, 0.0935], ["C", "8f", 0.1259, 0.3877, 0.9625], ["C", "8f", 0.132, 0.2319, 0.0376], ["C", "8f", 0.1545, 0.4129, 0.8707], ["C", "8f", 0.163, 0.0276, 0.0477], ["O", "8f", 0.0429, 0.0921, 0.7007], ["O", "8f", 0.0482, 0.1624, 0.3319], ["O", "8f", 0.1639, 0.4093, 0.341], ["O", "8f", 0.1703, 0.256, 0.8277], ["O", "8f", 0.1709, 0.058, 0.6395], ["O", "8f", 0.1794, 0.057, 0.4726], ["O", "8f", 0.2385, 0.4023, 0.6787], ["N", "8f", 0.0948, 0.4569, 0.5004], ["N", "8f", 0.1065, 0.2947, 0.1194], ["H", "8f", 0.0599, 0.4204, 0.6396], ["H", "8f", 0.0803, 0.3226, 0.4602], ["H", "8f", 0.2134, 0.2738, 0.6525], ["H", "8f", 0.2203, 0.4465, 0.7364], ["S", "4e", 0, 0.0319, 0.25]], "relaxed_in": "r²SCAN+rVV10", "starting_structure": "a measured one from the Crystallography Open Database"}, "values": {"electron_mass_mₑ": 8.7, "electron_masses_by_direction_mₑ": {"along c": 4.2, "along b": 11, "normal to the bc plane": "over 50"}, "electron_mass_within_layers_mₑ": 6.0, "electron_density_of_states_mass_mₑ": 12, "effective_density_of_conduction_states_at_300_K_per_cm3": 1e+21, "conduction_bottom_at": "zone-boundary point k = (1, 0, 0)", "distance_to_the_next_conduction_band_eV": 0.0, "hole_mass_mₑ": 4.5, "hole_masses_by_direction_mₑ": {"along c": 2.4, "along b": 4.6, "normal to the bc plane": 40}, "hole_mass_within_layers_mₑ": 3.1, "hole_density_of_states_mass_mₑ": 4.4, "effective_density_of_valence_states_at_300_K_per_cm3": 2.3e+20, "valence_top_at": "zone-boundary point k = (1, 0, 0)", "distance_to_the_next_valence_band_eV": 0.0}, "ground_state": {"method": "r²SCAN+rVV10", "program": "our DFT code", "energy_above_hull_meV_per_atom": 98, "magnetic_order_without_4f_moments": "none"}, "notes_on_the_results": {"notes": ["Electrons, whose edge lies at the zone-boundary point k = (1, 0, 0): 4.21 mₑ along c, 10.6 along b and 79 normal to the bc plane, with a harmonic mean of 8.70. Within the layers the mass runs from 4.21 mₑ along c to 10.6 along b, with a harmonic mean of 6.02. Their density-of-states mass, with all bands and valleys, is 11.6 mₑ. At the edge's own wavevector, the next band lies 0.05 eV higher. Among the states within 0.1 eV of the edge, that vertical distance falls to zero."], "on_the_method": {"known_error": "We have no test on bands as narrow as its electrons' and holes', whose masses depend strongly on the functional, and whose real carriers often hop as small polarons."}}, "run_times": {"this_property": ["Our DFT code, r²SCAN+rVV10 single point with band energies, 6 runs (78 atoms, 16 k-points): from 21 s (bands at 1 k-point) to 1.8 min (bands at 320 k-points) on 16 vCPUs (AMD EPYC), summing to 7.5 min.", "BoltzTraP2, band interpolation and Boltzmann transport (78 atoms, 12 bands, 386 irreducible k-points): 4 s on 4 vCPUs (AMD EPYC).", "Together these used 2.0 vCPU-hours."]}}